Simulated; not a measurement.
{"reaction": "[Au(SO₄)(H₂O)₃]⁺ ⇌ [Au(SO₄)(OH)(H₂O)₂] + H⁺", "what": "Loss of a proton from Au(III) with 1 × sulfate, at a net charge of +1", "ligand": {"name": "sulfate", "as_a_neutral_molecule": "H₂SO₄", "SMILES_without_its_movable_protons,_and_with_its_donors_numbered": "[O-:1]S([O-:2])(=[O:3])=[O:4]"}, "about": "An equilibrium in water at 25 °C and infinite dilution, of the sort that decides what wet etches, cleans and polishes dissolve and keep in solution. A complex here has one central atom, and is given in its lowest form found, with whatever number of bound waters that has. Ions and ligands are crossed to fill series, so many of these species would really precipitate, polymerise or react further, or form too slowly to be seen, and none of that is considered.", "series": ["Loss of a proton from M(III) with 1 × sulfate, at a net charge of +1", "Loss of a proton from Au(III) with 1 × L, at a net charge of +1", "Loss of a proton from Au(III) with n × sulfate, at a net charge of +3 − 2n", "Loss of a proton from Au(III) with 1 × sulfate, at a net charge of q"], "method": {"solvent": "There are two models of the water, both inside a continuum. The fuller one gives each solute 12 explicit outer waters, beyond any that are bound to its centre. The other has no outer waters. The continuum has no hydrogen bonds, and hydrates small or highly charged ions too weakly, so without outer waters a reaction that neutralises charge is often too favourable by many powers of ten.", "structures": "The learned potential OrbMol-v2, with a cheap continuum and corrections from DFT, searched the number of bound waters, the donors, the protons' places, the shape and the conformation. The lowest forms were then relaxed in B3LYP-D4 by PySCF, in C-PCM water with SMD's radii, with def2-SVP on H to F, def2-TZVP on heavier atoms (less the main groups' f functions), and diffuse functions on N, chalcogens and halogens. They were ranked by their free energy in ωB97M-V, the main method, less 8 kJ/mol for each bound water, which is our estimate of its gain from outer waters. The lowest was given outer waters, as were any close second and any likely form with one or two more bound waters, which may last only among outer ones. The lowest of those was then taken, by that method and the potential's vibrations, or by DFT's own where those were in doubt. It's used in every method. The model with no outer waters uses the form from which that cluster was begun, which needn't be its own lowest. Except under its clusters, a species is described below as it is with no outer waters.", "outer_waters": "The learned potential searched about 250 arrangements of the outer waters on that form, and B3LYP-D4 relaxed the whole of the likeliest cluster in which the solute keeps its protons and ligands. Its vibrations are from one-sided differences of DFT's forces, less the potential's estimate of their anharmonic error. A solute X has the chemical potential of X(H₂O)₁₂, less that of (H₂O)₁₂ at a twelfth of the liquid's concentration. One minimum so stands for the liquid's many arrangements. Bound waters may come off as it relaxes, which leaves more than 12 outer ones, and those further ones are subtracted at water's own chemical potential. The solute's conformation isn't searched again among the waters, so it may keep an inner hydrogen bond that they would really open. A free ligand, or an ion with only water's ligands, usually has the mean of two or three independent searches. Any CCSD(T) value with outer waters is ωB97M-V's, plus what CCSD(T) changes in the reaction without them, in which each proton is for this counted as H₃O⁺ less H₂O. There is none if a species has another form among the waters.", "free_energies": "All methods share the terms for nuclear motion: a rigid rotor with B3LYP-D4's unscaled harmonic vibrations, from differences of its forces, with Grimme's free-rotor entropy for modes under about 100 cm⁻¹. Small imaginary wavenumbers, which waters' nearly free turns often give, count as real. The terms include the spin's multiplicity and the symmetry number, which for a complex and its clusters is that of its donors on the nearest ideal polyhedron, halved if it's chiral and its ligand isn't. A linear complex has the whole molecule's, if that is larger. Other forms, conformers and orbital degeneracy aren't counted. Solutes are at 1 mol/L, and water is the pure liquid.", "energies": "Final energies are single points by PySCF, in the def2-TZVPD basis with density fitting, in SMD's continuum of water at 25 °C, with SMD18's radii for Br and I and at least 2 Å for each metal. Elements past Kr have def2's scalar-relativistic core potentials, and there is no other relativity, no spin–orbit coupling and no counterpoise correction. The second continuum is C-PCM, with 1.2 times the van der Waals radii (1.32 Å for H, and at least 2.4 Å for metals) and no surface tensions. The values in a vacuum are on the same structures. There most ions with two or more negative charges don't bind their last electrons, which only the basis holds in. CCSD(T) is a composite estimate of its basis limit in a vacuum, with ωB97M-V's solvation energy added: Hartree–Fock in quadruple zeta, MP2's correlation extrapolated from triple and quadruple zeta (both by PySCF), and Psi4's DLPNO-CCSD(T) less its local MP2 in triple zeta, with its normal cut-offs, but for a tight one on pairs and looser ones on triples. The bases are jun-cc-pV(n+d)Z for H, B to F and Al to Cl, cc-pwCVnZ for the d block, and aug-cc-pwCVnZ less its highest diffuse shell for the heavier p block, with core potentials from Cu on. The d block's outer cores and the heavier p block's d shells are correlated, and other cores are frozen. On 14 small reactions of ours, the local approximation was 0.014 eV (0.6% of their mean size) from canonical CCSD(T) on average, and at most 0.04 eV (3%), and bound every complex a little too weakly.", "water": "With outer waters, a water molecule's chemical potential is the step from (H₂O)₁₂ to (H₂O)₁₃, by the means of about 16 searches of each. Without them, it's that of one molecule in the continuum, at 55.34 mol/L.", "protons": "With outer waters, the proton's chemical potential is calculated, as the step from (H₂O)₁₂ to H⁺(H₂O)₁₂. Without them it isn't calculated: its hydration free energy is −1112.5 kJ/mol, which Tissandier and colleagues derived from measurements (as given by Kelly, Cramer and Truhlar, J. Phys. Chem. B 111, 408).", "properties": "Charges, spins and Wiberg's bond orders are of ωB97M-V's orbitals in SMD, in intrinsic atomic orbitals that are built on the free atoms' Hartree–Fock orbitals. The frontier levels are that calculation's too, where the lowest empty one is often a diffuse state, and the dipole is about the centre of mass.", "tests": "Of 464 species that were searched again with twice the starts, 13 came out over 14 kJ/mol lower with outer waters, which is 2.5 powers of ten in a constant, and 13 as much higher. The largest fall was 25 kJ/mol. Of 925 searches of outer waters on ions that had several, 1 ended over 25 kJ/mol above their middle one, or the lower of two. Such a stray is left out, but wouldn't be noticed in a complex with a ligand, which nearly always has only one. In 189 reactions with no outer waters, ωB97M-V/def2-QZVPPD was 2.9 kJ/mol from the main method on average (4.2% of their free energies' mean size). In 189 reactions with no outer waters, ωB97M-V by Psi4 was 0.9 kJ/mol from the main method on average (1.3% of their free energies' mean size).", "runs": "The runs below include those on rival forms, whose warnings needn't apply to the forms that are used."}, "results": [{"model": "with 12 outer waters", "equation": "[Au(SO₄)(H₂O)₃]⁺ ⇌ [Au(SO₄)(OH)(H₂O)₂] + H⁺", "known_error": "Against 183 pKa values of complexes and oxoacids that were measured, or follow from measured constants, ωB97M-V's values with 12 outer waters were 1.6 powers of ten off on average (26% of their mean size), with a mean error of −0.3. The other methods' average misses were: PBE0-D3(BJ) 2.2, r²SCAN-D4 2.6, CCSD(T) 2.1 (on 81). Between like-charged cases that differ only in the ion or the ligand, the 1548 changes were off by 55% of their measured mean size, and 90% of the 1221 of a power of ten or more had the right sign. Within one oxidation state, the 563 changes were off by 80% of their measured mean size, and 85% of the 362 of a power of ten or more had the right sign. The check of ωB97M-V, whose marks were 2 powers of ten, 50% and 85%, was missed. For the 50 with this case's charges, the mean error was −0.1, with a standard deviation of 2.5. Too few have this ion or this ligand to give an error for those.", "scatter": "Independent searches of one solute's outer waters scatter by about 6 kJ/mol, which here is a standard deviation of about 1.4 in the value.", "pKa": {"ωB97M-V": -1.7, "PBE0-D3(BJ)": -1.6, "r²SCAN-D4": -2.2}, "agreement": "The 3 methods agree in sign, and span 0.6, or 35% of ωB97M-V's value. They share the structures and the model of the water, whose errors aren't in that spread."}, {"model": "with no outer waters", "equation": "[Au(HSO₄)(OH)(H₂O)₂]⁺ ⇌ [Au(SO₄)(OH)(H₂O)₂] + H⁺", "known_error": "Against 184 pKa values of complexes and oxoacids that were measured, or follow from measured constants, ωB97M-V's values with no outer waters were 3.7 powers of ten off on average (61% of their mean size), with a mean error of −1.6. The other methods' average misses were: PBE0-D3(BJ) 3.7, r²SCAN-D4 3.6, LC-ωPBE-D3(BJ) 3.8, CCSD(T) 4.3 (on 98). Between like-charged cases that differ only in the ion or the ligand, the 1583 changes were off by 91% of their measured mean size, and 87% of the 1256 of a power of ten or more had the right sign. Within one oxidation state, the 564 changes were off by 118% of their measured mean size, and 85% of the 363 of a power of ten or more had the right sign. The check of ωB97M-V, whose marks were 2 powers of ten, 50% and 85%, was missed. For the 50 with this case's charges, the mean error was −2.6, with a standard deviation of 3.1. Too few have this ion or this ligand to give an error for those.", "pKa": {"ωB97M-V": -11.0, "PBE0-D3(BJ)": -8.9, "r²SCAN-D4": -10.2, "LC-ωPBE-D3(BJ)": -8.5, "CCSD(T)": -9.6}, "agreement": "The 5 methods agree in sign, and span 2.5, or 23% of ωB97M-V's value. They share the structures and the model of the water, whose errors aren't in that spread.", "in_another_continuum": {"ωB97M-V in C-PCM": -14.3}}], "free_energy's_parts_kJ_per_mol": {"ωB97M-V energy in a vacuum": 861.8, "ωB97M-V SMD solvation": 238.8, "the protons' cited hydration": -1112.5, "B3LYP-D4 nuclear motion, with spin and symmetry": -51.0, "total with no outer waters": -62.9, "ωB97M-V change to the model with outer waters": 53.1, "total with 12 outer waters": -9.8}, "species": [{"species": "[Au(HSO₄)(OH)(H₂O)₂]⁺", "spin": "singlet", "spins_tried": ["singlet"], "coordination_number": 4, "shape": "square planar", "opposite_each_other": ["H₂O and OH", "H₂O and sulfuryl O of HSO₄"], "bonds_to_the_centre": [{"donor": "sulfuryl O of HSO₄", "B3LYP-D4_lengths_Å": [1.993], "ωB97M-V_bond_orders": [0.46]}, {"donor": "OH", "B3LYP-D4_lengths_Å": [1.96], "ωB97M-V_bond_orders": [0.58]}, {"donor": "H₂O", "B3LYP-D4_lengths_Å": [2.039, 2.064], "ωB97M-V_bond_orders": [0.34, 0.29]}], "ωB97M-V_charges_e": {"Au": 1.53, "HSO₄": -0.7, "H₂O, on average": 0.26, "OH": -0.36}, "the_ligands'_movable_protons_are_on": {"sulfuryl O": 1}, "most_positive_proton": {"on": "O", "ωB97M-V_charge_e": 0.473, "B3LYP-D4_bond_length_Å": 0.98}, "ωB97M-V_levels_eV": {"highest filled": -11.469, "lowest empty": -2.203}, "ωB97M-V_dipole_D": 22.73, "ωB97M-V_SMD_solvation_energy_kJ_per_mol": -489.7, "CCSD_T1_diagnostic": 0.0186, "B3LYP-D4_zero_point_energy_kJ_per_mol": 248.7, "symmetry_number": 1, "searched": {"relaxations by the learned potential": 220, "constitutions ranked by DFT": 11, "forms that DFT began to relax": 9}, "other_forms": [{"form": "[Au(SO₄)(H₂O)₂]⁺", "spin": "singlet", "shape": "square planar", "donors": {"sulfuryl O of SO₄": 2, "H₂O": 2}, "free_energy_above_it_with_no_outer_waters_kJ_per_mol": {"ωB97M-V": 8.9, "PBE0-D3(BJ)": 9.6, "r²SCAN-D4": 11.1, "LC-ωPBE-D3(BJ)": 9.6}}], "B3LYP-D4_harmonic_wavenumbers_cm⁻¹": "46 73 128 141 157 164 188 197 214 279 299 360 408 457 473 486 540 559 593 648 701 737 836 850 852 900 931 1059 1158 1309 1384 1590 1609 2818 3638 3656 3705 3712 3727", "B3LYP-D4_atoms_Å": "Au 0.000 0.000 0.000; O -1.435 -0.073 -1.380; S -1.595 1.093 -2.405; O -1.582 2.352 -1.712; O -0.320 0.976 -3.300; O -2.721 0.765 -3.224; O -1.436 -0.429 1.419; O 1.310 0.568 -1.342; O 1.422 0.020 1.462; H 0.493 0.870 -2.691; H -1.086 -0.913 2.194; H -2.174 -0.966 1.065; H 1.928 -0.176 -1.475; H 2.207 0.538 1.187; H 1.746 -0.879 1.676", "its_clusters_with_outer_waters": [{"its_form_in_this_cluster": {"form": "[Au(SO₄)(H₂O)₃]⁺", "spin": "singlet", "shape": "square planar", "donors": {"sulfuryl O of SO₄": 1, "H₂O": 3}}, "hydrogen_bonds_given_to_the_outer_waters": 5, "hydrogen_bonds_taken_from_them": 1, "ωB97M-V_charge_on_them_e": 0.7, "B3LYP-D4_bonds_to_the_centre_Å": {"sulfuryl O of SO₄": [2.0], "H₂O": [1.99, 2.008, 2.016]}, "ωB97M-V_chemical_potential_less_that_with_no_outer_waters_kJ_per_mol": -96.2}], "the_first_cluster's_B3LYP-D4_atoms_Å": "Au 0.000 0.000 0.000; O -1.422 -0.621 -1.261; S -2.033 0.417 -2.294; O -2.607 1.519 -1.520; O -0.906 0.872 -3.131; O -3.014 -0.363 -3.023; O -1.140 -0.682 1.482; O 1.141 0.563 -1.564; O 1.379 0.578 1.341; H 0.504 0.799 -2.306; H -0.764 -0.469 2.412; H -2.134 -0.265 1.465; H 1.794 1.342 -1.408; H 1.192 1.579 1.492; H 2.363 0.496 1.002; O -1.405 3.411 0.075; H -1.576 4.276 -0.327; H -1.769 2.743 -0.552; O -0.345 -0.220 3.883; H -0.136 0.735 4.041; H -1.078 -0.428 4.483; O -2.631 2.727 2.464; H -1.897 2.560 3.077; H -2.199 3.055 1.641; O -3.409 0.296 1.553; H -3.221 1.197 1.928; H -3.924 -0.194 2.241; O 2.955 2.336 -1.322; H 3.242 2.717 -2.165; H 3.005 3.057 -0.641; O 0.798 3.054 1.632; H 1.586 3.559 1.314; H 0.054 3.225 1.005; O 3.799 0.491 0.616; H 4.188 1.113 1.281; H 3.767 1.014 -0.212; O 3.164 4.025 0.778; H 3.462 4.946 0.759; H 3.752 3.544 1.416; O 0.403 2.380 4.198; H -0.052 3.026 4.759; H 0.475 2.783 3.297; O 4.524 2.377 2.457; H 5.438 2.533 2.740; H 4.008 2.173 3.284; O -4.830 -1.153 3.390; H -4.269 -1.803 3.844; H -5.205 -0.616 4.106; O 3.066 1.786 4.658; H 3.091 0.831 4.826; H 2.109 1.999 4.545"}, {"species": "[Au(SO₄)(OH)(H₂O)₂]", "spin": "singlet", "spins_tried": ["singlet"], "coordination_number": 4, "shape": "square planar", "opposite_each_other": ["H₂O and OH", "H₂O and sulfuryl O of SO₄"], "bonds_to_the_centre": [{"donor": "sulfuryl O of SO₄", "B3LYP-D4_lengths_Å": [1.978], "ωB97M-V_bond_orders": [0.5]}, {"donor": "OH", "B3LYP-D4_lengths_Å": [1.949], "ωB97M-V_bond_orders": [0.59]}, {"donor": "H₂O", "B3LYP-D4_lengths_Å": [2.062, 2.073], "ωB97M-V_bond_orders": [0.3, 0.29]}], "ωB97M-V_charges_e": {"Au": 1.5, "SO₄": -1.43, "H₂O, on average": 0.19, "OH": -0.46}, "most_positive_proton": {"on": "O", "ωB97M-V_charge_e": 0.466, "B3LYP-D4_bond_length_Å": 0.978}, "ωB97M-V_levels_eV": {"highest filled": -10.421, "lowest empty": -1.583}, "ωB97M-V_dipole_D": 21.67, "ωB97M-V_SMD_solvation_energy_kJ_per_mol": -251.0, "CCSD_T1_diagnostic": 0.0186, "B3LYP-D4_zero_point_energy_kJ_per_mol": 216.3, "symmetry_number": 1, "searched": {"relaxations by the learned potential": 220, "constitutions ranked by DFT": 10, "forms that DFT began to relax": 9}, "other_forms": [{"form": "[Au(HSO₄)(OH)₂(H₂O)]", "spin": "singlet", "shape": "square planar", "donors": {"sulfuryl O of HSO₄": 1, "OH": 2, "H₂O": 1}, "the_ligands'_movable_protons_are_on": {"sulfuryl O": 1}, "free_energy_above_it_with_no_outer_waters_kJ_per_mol": {"ωB97M-V": -3.7, "PBE0-D3(BJ)": -2.7, "r²SCAN-D4": -1.3, "LC-ωPBE-D3(BJ)": -3.7}}, {"form": "[Au(SO₄)(OH)(H₂O)]", "spin": "singlet", "shape": "square planar", "donors": {"sulfuryl O of SO₄": 2, "OH": 1, "H₂O": 1}, "free_energy_above_it_with_no_outer_waters_kJ_per_mol": {"ωB97M-V": 7.8, "PBE0-D3(BJ)": 8.6, "r²SCAN-D4": 10.6, "LC-ωPBE-D3(BJ)": 8.8}}], "B3LYP-D4_harmonic_wavenumbers_cm⁻¹": "28 50 76 130 168 180 195 220 224 278 286 421 439 455 471 498 555 593 609 652 677 774 839 874 995 1048 1067 1160 1218 1584 1599 2957 3662 3720 3732 3732", "B3LYP-D4_atoms_Å": "Au 0.000 0.000 0.000; O 0.475 1.624 1.025; S 0.691 3.002 0.232; O -0.584 3.258 -0.472; O 0.945 3.942 1.307; O 1.798 2.807 -0.690; O -0.474 -1.732 -1.013; O -1.631 0.936 -0.871; O 1.553 -0.914 0.742; H -0.007 -2.512 -0.653; H -1.424 1.924 -0.803; H 2.004 -0.266 1.312; H -1.429 -1.936 -0.968; H -2.450 0.776 -0.364", "its_clusters_with_outer_waters": [{"hydrogen_bonds_given_to_the_outer_waters": 4, "hydrogen_bonds_taken_from_them": 5, "ωB97M-V_charge_on_them_e": 0.23, "B3LYP-D4_bonds_to_the_centre_Å": {"sulfuryl O of SO₄": [1.997], "OH": [1.965], "H₂O": [2.011, 2.056]}, "ωB97M-V_chemical_potential_less_that_with_no_outer_waters_kJ_per_mol": -50.1}], "the_first_cluster's_B3LYP-D4_atoms_Å": "Au 0.000 0.000 0.000; O 0.441 1.768 0.818; S 0.582 3.062 -0.060; O -0.752 3.310 -0.648; O 0.975 4.080 0.904; O 1.582 2.801 -1.094; O -0.425 -1.797 -0.797; O -1.453 0.791 -1.222; O 1.358 -0.819 1.159; H 0.462 -2.251 -1.096; H -1.358 1.782 -1.193; H 1.410 -0.261 1.990; H -0.877 -2.388 -0.074; H -2.357 0.583 -0.781; O -1.408 1.071 3.245; H -1.762 1.317 4.114; H -1.793 1.734 2.615; O 3.549 -1.041 -0.344; H 2.799 -0.968 0.305; H 4.237 -1.552 0.109; O 1.761 -2.858 -1.566; H 1.879 -3.669 -1.008; H 2.470 -2.245 -1.264; O -2.825 -1.054 2.237; H -3.519 -1.281 2.875; H -2.283 -0.346 2.672; O 1.390 0.608 3.433; H 1.933 1.386 3.161; H 0.453 0.901 3.387; O -3.622 0.348 0.068; H -3.424 -0.252 0.835; H -4.408 -0.005 -0.376; O 0.988 -3.320 2.107; H 1.145 -2.392 1.785; H 1.254 -3.334 3.038; O 3.032 2.671 2.514; H 2.389 3.301 2.140; H 3.450 2.274 1.713; O -2.690 2.708 1.422; H -2.080 3.045 0.737; H -3.191 2.007 0.960; O -1.526 -3.154 1.052; H -0.722 -3.343 1.592; H -2.005 -2.444 1.546; O 3.979 1.739 0.033; H 3.908 0.771 -0.116; H 3.217 2.114 -0.454; O 2.024 -4.952 0.168; H 1.394 -5.671 0.010; H 1.659 -4.453 0.939"}], "run_times": ["a search by a learned potential (OrbMol-v2, with a cheap continuum), with single points and forces by B3LYP-D4 in C-PCM water in PySCF, 2 runs (14 to 18 atoms): 168 to 194 s each on 16 vCPUs (AMD EPYC).", "relaxation of the likeliest forms by B3LYP-D4 in C-PCM water, in PySCF, 2 runs (14 to 15 atoms): 659 to 816 s each on 8 vCPUs (AMD EPYC, Intel Xeon).", "a search by a learned potential (OrbMol-v2, with a cheap continuum), with single points by B3LYP-D4 in C-PCM water in PySCF (3 atoms): 18 s on 8 vCPUs (AMD EPYC).", "relaxation of the likeliest forms by B3LYP-D4 in C-PCM water, in PySCF (3 atoms): 17 s on 4 vCPUs (AMD EPYC).", "vibrations by B3LYP-D4 in C-PCM water, in PySCF (3 atoms): 5 s on 4 vCPUs (AMD EPYC).", "def2-TZVPD single points in PySCF, in four functionals in SMD water, and in ωB97M-V also in C-PCM and a vacuum, 9 runs (3 to 15 atoms): 11 to 478 s each on 4 vCPUs (AMD EPYC, Intel Xeon).", "vibrations by B3LYP-D4 in C-PCM water, in PySCF, 5 runs (11 to 15 atoms): 142 to 221 s each on 16 vCPUs (AMD EPYC, Intel Xeon).", "a search of outer waters by a learned potential (OrbMol-v2, with a cheap continuum), 3 runs (50 to 51 atoms): 654 to 1,116 s each on 32 vCPUs (AMD EPYC, Intel Xeon).", "relaxation with outer waters by B3LYP-D4 in C-PCM water, in PySCF, 3 runs (50 to 51 atoms): 1,046 to 1,694 s each on 16 vCPUs (AMD EPYC).", "vibrations with outer waters by B3LYP-D4 in C-PCM water, in PySCF, 4 runs (50 to 51 atoms): 1,707 to 1,993 s each on 32 vCPUs (AMD EPYC, Intel Xeon).", "def2-TZVPD single points in PySCF, in three functionals in SMD water, 3 runs (50 to 51 atoms): 1,543 to 1,611 s each on 16 vCPUs (AMD EPYC)."]}